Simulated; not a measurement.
{"formula": "RuPdCuGe", "space_group": "F-43m", "property": "optical response and colour of a metal", "method": {"name": "r²SCAN", "program": "dft", "known_error": "In our tests on 21 metals, its reflectance near 633 nm missed the measured one by 4 percentage points in the median, but by 19 to 28 in copper, TiN and AuAl₂, and in an earlier test by 38 in VN."}, "notes": ["The spectrum is that of independent particles, without local fields or spin–orbit coupling. The free electrons' damping isn't calculated, but taken as 0.1 eV. The transitions between bands are smeared by 0.1 eV, and their lifetimes, which would smooth peaks and dips, are left out.", "A reflectance is a flat surface's at normal incidence, and the colour is that of its mirror reflection in daylight. They and ε are means over polarisations. The film is free-standing and has that mean ε, and the sunlight is AM1.5G. The sphere is far smaller than the wavelength, and a value for a range is a mean over photon energy. The dip is the lowest clear local minimum from 390 to 750 nm, and its place is only rough.", "r²SCAN puts the filled d bands of Cu too high, so any transitions from them begin too low, in a true metal by some tenths of an eV.", "The lowest plasmon is taken as the first energy at which ε₁ rises through zero with an ε₂ under 2, or under 5 if that zero is sharp. The strongest peak of energy loss can lie far higher. Over 8 eV ε₁ often grazes zero, so the plasmon can be many eV wide, and another zero could have counted. Its energy hasn't been tested against measurement."], "values": {"unscreened_plasma_energy_of_free_electrons_eV": 5.04, "lowest_plasmon_eV": 19.15, "interband_onset_eV": null, "reflectance_percent": {"450 nm": 52, "550 nm": 45, "633 nm": 50, "650 nm": 51}, "permittivity_at_633_nm": {"ε1": -0.32, "ε2": 15}, "dip_in_reflectance": {"wavelength_nm": 530, "reflectance_percent": 45}, "interband_ε2": {"0.5 eV": 22, "0.75 eV": 35, "1 eV": 29, "1.25 eV": 22, "1.5 eV": 27, "2 eV": 15, "3 eV": 14, "5 eV": 6.9}, "plasmonic_quality_−ε1/ε2_at_633_nm": 0.02, "colour_CIELAB": {"L*": 74, "a*": 4, "b*": -5, "C*": 6}, "sunlight_absorbed_by_an_opaque_piece_percent": 44, "daylight_through_a_10_nm_film_percent": 29, "absorption_of_a_small_sphere_in_water_um2_per_um3": {"400 to 700 nm": 15, "700 to 1350 nm": 5.8}, "mean_interband_ε2_from_800_to_2500_nm": 28}, "structure": {"cell": {"a": 5.976}, "sites": [["Ru", "4a", 0, 0, 0], ["Pd", "4b", 0.5, 0.5, 0.5], ["Cu", "4c", 0.25, 0.25, 0.25], ["Ge", "4d", 0.75, 0.75, 0.75]], "relaxed_in": "r²SCAN", "starting_structure": "a calculated one from the Alexandria database"}, "ground_state": {"method": "r²SCAN", "program": "dft", "energy_above_hull_meV_per_atom": 96, "magnetic_order": "none"}, "notes_on_the_results": {"notes": ["The mean ε₁ first rises through zero at 1.30 eV, but with an ε₂ of 23 that is too damped to count as a plasmon. The lowest zero that is sharp, or has little loss, is the plasmon at 19.15 eV.", "Up to 8 eV, the mean ε₂ of the transitions between bands has local peaks of 37 at 0.8 eV, 19 at 2.6 eV and 8.8 at 6.6 eV. It is already over 1 at 0.3 eV, the lowest energy that is looked at, so no onset is given. A clear window, in which it stays under 1 just above the plasmon, is looked for only where the plasmon lies under 5 eV.", "The absorption of a small sphere of it in water has no strong, clear peak between 0.5 and 5 eV, but rises to 56 μm² per μm³ by 5 eV. The sphere's plasmon needs ε₁ near −3.5 and a small ε₂."]}, "run_times": {"this_property": ["r²SCAN single point with independent-particle optics (4 atoms, 10×10×10 k-mesh, 62 bands, k·p interpolation between the k-points): 54 s on 4 vCPUs (Intel Xeon)."]}}